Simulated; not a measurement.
{"material": "amorphous Mg₀.₉Al₀.₁O₁.₀₅ on monolayer MoS₂", "family": "amorphous insulators on monolayer channels", "design": {"channel": "MoS2", "host": "Mg", "guest": "Al", "share": 0.1, "nitrogen": 0}, "what": "one cell of amorphous Mg₀.₉Al₀.₁O₁.₀₅", "formula": "Al6Mg58O67", "method": "Quenched from the melt with the learned potential PET-MAD, which also gave the vibrations, and relaxed with its cell in r²SCAN (our DFT code). The gap with vibrations is from one snapshot, so its difference from the gap at rest is noisy. A gap is at Γ. It passes over one filled level for every 20 anions, and up to as many empty ones that are spread over fewer than ten atoms. The optical permittivity is from r²SCAN in VASP.", "check_against_measurements": {"summary": "This method failed its check, against 20 barriers for holes by photoemission on MoS₂ and WS₂ of one or more layers. A change of insulator was 1.31 eV off (root mean square), where 0.5 was allowed and predicting no change gives 1.28. The values were 1.0 eV off, and the worst, one each of TiO₂ and ZnO, 2.5 eV. Three changes of channel on silica were 0.95 eV off, against 0.57. Six conduction edges by internal photoemission were from 0.4 eV too low to 1.4 eV too high. These figures are from before hydrogen was tethered to the anions in the melt. The channel's gap, which the barrier for electrons subtracts, is unchecked, as are the density, the permittivity and the bonds.", "properties": {}}, "caveats": ["By our own rule, a cell is partly crystallised if its cations' strongest Bragg peak is over half a perfect crystal's. Glassy ones have 0.15 to 0.4 of it, and some lie between.", "The hybrid's gaps of these glasses can miss those of real films by about 2 eV either way. Silica's is 9.9 eV against a measured 8.9 (Afanas'ev and Stesmans, 2000)."], "quench_ps": 14.1, "partly_crystallised": false, "density_g_cm3": 2.756, "optical_permittivity_zz": 2.784, "gap_ev": {"r2scan": 3.144, "hse06": 4.137, "dielectric_dependent_pbe0": 5.893, "dielectric_dependent_pbe0_with_vibrations": 5.589}, "cations": {"Al": {"anions_around": 4.0, "median_bond_angstrom": 1.757}, "Mg": {"anions_around": 4.31, "median_bond_angstrom": 2.012}}, "largest_force_left_ev_angstrom": 0.031, "structure_from_learned_potential": {"lattice_angstrom": [[11.664, 0.0, 0.0], [0.0, 11.664, 0.0], [0.0, 0.0, 11.664]], "sites_fractional": [["Mg", 0.2743, 0.0228, 0.0728], ["Mg", 0.8909, 0.9916, 0.4962], ["Mg", 0.1761, 0.8464, 0.2402], ["Mg", 0.7029, 0.1576, 0.8945], ["O", 0.3387, 0.4277, 0.2915], ["O", 0.0625, 0.5894, 0.9407], ["O", 0.9649, 0.6864, 0.4637], ["O", 0.2595, 0.9421, 0.7082], ["Mg", 0.4845, 0.0039, 0.7656], ["O", 0.5615, 0.4605, 0.4066], ["Mg", 0.6371, 0.3095, 0.7182], ["O", 0.5985, 0.8795, 0.7462], ["O", 0.3696, 0.5573, 0.558], ["Mg", 0.9978, 0.989, 0.9665], ["O", 0.0595, 0.0766, 0.7757], ["O", 0.2186, 0.09, 0.5301], ["Mg", 0.3134, 0.2126, 0.59], ["Mg", 0.4239, 0.9521, 0.2424], ["Mg", 0.0279, 0.8407, 0.3923], ["O", 0.9731, 0.5007, 0.6275], ["O", 0.5479, 0.1408, 0.8318], ["O", 0.6531, 0.6115, 0.2401], ["Mg", 0.5326, 0.1835, 0.5237], ["O", 0.0368, 0.7572, 0.231], ["Mg", 0.5605, 0.8775, 0.5799], ["Mg", 0.6682, 0.5014, 0.8698], ["O", 0.7707, 0.5537, 0.4579], ["O", 0.7155, 0.6708, 0.8582], ["Mg", 0.0957, 0.2394, 0.7354], ["Mg", 0.9951, 0.757, 0.6233], ["Al", 0.3352, 0.7817, 0.42], ["Mg", 0.642, 0.4773, 0.5579], ["O", 0.824, 0.0181, 0.8818], ["Mg", 0.8968, 0.1109, 0.7633], ["Mg", 0.8304, 0.7511, 0.9598], ["O", 0.7344, 0.4673, 0.709], ["Mg", 0.4083, 0.5385, 0.397], ["Mg", 0.8875, 0.832, 0.1813], ["O", 0.2618, 0.2169, 0.7709], ["Mg", 0.0304, 0.4293, 0.9834], ["O", 0.868, 0.1355, 0.4151], ["O", 0.574, 0.8783, 0.2297], ["Mg", 0.3375, 0.9711, 0.5568], ["Mg", 0.5314, 0.6125, 0.0989], ["Mg", 0.4867, 0.3332, 0.3242], ["O", 0.9895, 0.8227, 0.9243], ["O", 0.7578, 0.3794, 0.2753], ["Mg", 0.0231, 0.6362, 0.1082], ["O", 0.6461, 0.8315, 0.4487], ["Mg", 0.8193, 0.1928, 0.5757], ["O", 0.2121, 0.3447, 0.5454], ["O", 0.9727, 0.2404, 0.2046], ["O", 0.5147, 0.3013, 0.1667], ["Mg", 0.8866, 0.3769, 0.7285], ["O", 0.8518, 0.8872, 0.3585], ["Mg", 0.2424, 0.3312, 0.9048], ["Mg", 0.3561, 0.2441, 0.1484], ["Mg", 0.3313, 0.5883, 0.8933], ["Mg", 0.2716, 0.7812, 0.741], ["Mg", 0.4375, 0.2663, 0.8115], ["O", 0.0224, 0.9036, 0.5492], ["Mg", 0.9984, 0.4072, 0.2376], ["O", 0.1112, 0.7009, 0.733], ["O", 0.0338, 0.3703, 0.8268], ["O", 0.1933, 0.7478, 0.3922], ["Mg", 0.581, 0.7401, 0.3249], ["O", 0.4123, 0.087, 0.1442], ["O", 0.3024, 0.8764, 0.1425], ["O", 0.9246, 0.9952, 0.1248], ["Mg", 0.7741, 0.5446, 0.117], ["Mg", 0.5947, 0.1517, 0.1626], ["O", 0.5562, 0.3808, 0.8522], ["O", 0.4259, 0.6931, 0.3421], ["Mg", 0.0884, 0.625, 0.3402], ["O", 0.7504, 0.8545, 0.0665], ["Al", 0.0944, 0.7255, 0.8847], ["O", 0.6013, 0.0186, 0.0378], ["Mg", 0.5096, 0.3877, 0.0182], ["O", 0.6788, 0.2776, 0.5363], ["O", 0.7342, 0.1891, 0.0591], ["O", 0.4185, 0.6856, 0.7762], ["O", 0.4033, 0.2295, 0.4283], ["O", 0.2226, 0.2013, 0.2522], ["O", 0.5946, 0.6359, 0.6156], ["O", 0.3889, 0.5321, 0.0437], ["Mg", 0.0495, 0.3647, 0.5315], ["O", 0.6382, 0.5045, 0.0322], ["Mg", 0.2228, 0.0578, 0.8398], ["O", 0.8669, 0.6758, 0.1011], ["Mg", 0.327, 0.4271, 0.6463], ["Mg", 0.8277, 0.2974, 0.1343], ["Mg", 0.1182, 0.0039, 0.6336], ["O", 0.3961, 0.7935, 0.5656], ["O", 0.8145, 0.0363, 0.6351], ["Al", 0.6888, 0.4988, 0.3349], ["O", 0.0035, 0.4605, 0.3996], ["O", 0.9052, 0.4381, 0.0911], ["O", 0.2597, 0.4697, 0.7977], ["O", 0.9665, 0.2566, 0.6265], ["O", 0.1126, 0.5322, 0.2033], ["Mg", 0.2624, 0.3092, 0.3807], ["Mg", 0.2219, 0.0687, 0.3646], ["Al", 0.6059, 0.8754, 0.0819], ["O", 0.7848, 0.2417, 0.7721], ["Mg", 0.9585, 0.0804, 0.2699], ["O", 0.8273, 0.7727, 0.6439], ["Al", 0.9196, 0.5454, 0.4918], ["Mg", 0.0947, 0.5224, 0.7639], ["Mg", 0.7975, 0.7599, 0.4721], ["O", 0.2433, 0.7433, 0.9119], ["O", 0.4863, 0.0336, 0.5956], ["O", 0.634, 0.1171, 0.3224], ["Mg", 0.6879, 0.9583, 0.341], ["Mg", 0.1119, 0.2084, 0.1198], ["Mg", 0.3579, 0.8284, 0.9941], ["O", 0.1693, 0.3551, 0.0527], ["Mg", 0.7801, 0.0213, 0.0472], ["O", 0.3834, 0.2615, 0.9755], ["Mg", 0.7671, 0.9135, 0.7377], ["Mg", 0.7414, 0.236, 0.3701], ["Mg", 0.2593, 0.4778, 0.1473], ["O", 0.3404, 0.9322, 0.3858], ["Al", 0.4497, 0.6594, 0.6285], ["Mg", 0.4678, 0.1024, 0.979], ["O", 0.0941, 0.9798, 0.3101], ["O", 0.5179, 0.7694, 0.0122], ["Mg", 0.7418, 0.6414, 0.6969], ["Mg", 0.5669, 0.7494, 0.8454], ["O", 0.4556, 0.3019, 0.6476], ["O", 0.3631, 0.9849, 0.9188], ["O", 0.1413, 0.0836, 0.0024]]}, "structure_after_r2scan": {"lattice_angstrom": [[11.549, 0.054, -0.165], [0.054, 11.908, -0.063], [-0.165, -0.063, 11.583]], "sites_fractional": [["Mg", 0.266, 0.0227, 0.0754], ["Mg", 0.8756, 0.9848, 0.5032], ["Mg", 0.1764, 0.8537, 0.2466], ["Mg", 0.6814, 0.2244, 0.8985], ["O", 0.3331, 0.4299, 0.2967], ["O", 0.0535, 0.5861, 0.9364], ["O", 0.9691, 0.6877, 0.4599], ["O", 0.2473, 0.9396, 0.7051], ["Mg", 0.6157, 0.0381, 0.7134], ["O", 0.5586, 0.4689, 0.4101], ["Mg", 0.627, 0.3153, 0.6882], ["O", 0.6287, 0.8768, 0.7487], ["O", 0.3768, 0.5571, 0.5641], ["Mg", 0.9921, 0.9758, 0.9892], ["O", 0.0562, 0.0895, 0.7551], ["O", 0.2344, 0.094, 0.5333], ["Mg", 0.3259, 0.2214, 0.5879], ["Mg", 0.4268, 0.9523, 0.2416], ["Mg", 0.0267, 0.8489, 0.3924], ["O", 0.9712, 0.5058, 0.6255], ["O", 0.5527, 0.1334, 0.8287], ["O", 0.6476, 0.6047, 0.2397], ["Mg", 0.5439, 0.1423, 0.4708], ["O", 0.0374, 0.7669, 0.2294], ["Mg", 0.571, 0.85, 0.5857], ["Mg", 0.6655, 0.498, 0.8668], ["O", 0.7686, 0.5634, 0.458], ["O", 0.7178, 0.6619, 0.8615], ["Mg", 0.0945, 0.244, 0.722], ["Mg", 0.0065, 0.7581, 0.6178], ["Al", 0.3368, 0.7897, 0.4235], ["Mg", 0.6275, 0.5126, 0.5579], ["O", 0.848, 0.998, 0.8842], ["Mg", 0.8923, 0.1097, 0.7782], ["Mg", 0.8293, 0.7388, 0.9686], ["O", 0.7217, 0.4707, 0.6988], ["Mg", 0.4005, 0.5442, 0.3989], ["Mg", 0.8816, 0.8343, 0.1842], ["O", 0.2614, 0.2188, 0.7712], ["Mg", 0.0236, 0.4295, 0.9807], ["O", 0.8632, 0.1239, 0.419], ["O", 0.5739, 0.8689, 0.2295], ["Mg", 0.3514, 0.9725, 0.5742], ["Mg", 0.5283, 0.6119, 0.0963], ["Mg", 0.4838, 0.3409, 0.3308], ["O", 0.9922, 0.8089, 0.95], ["O", 0.7528, 0.3747, 0.2827], ["Mg", 0.025, 0.65, 0.1044], ["O", 0.6511, 0.8229, 0.4469], ["Mg", 0.8185, 0.1889, 0.5788], ["O", 0.2126, 0.3472, 0.5415], ["O", 0.9713, 0.2436, 0.2132], ["O", 0.5142, 0.2998, 0.1752], ["Mg", 0.8835, 0.3788, 0.717], ["O", 0.85, 0.8818, 0.3601], ["Mg", 0.2405, 0.3332, 0.903], ["Mg", 0.3573, 0.2387, 0.1436], ["Mg", 0.3287, 0.5904, 0.8968], ["Mg", 0.2693, 0.7903, 0.7554], ["Mg", 0.44, 0.2591, 0.8138], ["O", 0.0146, 0.9066, 0.5515], ["Mg", 0.0001, 0.4131, 0.2318], ["O", 0.1114, 0.7016, 0.7373], ["O", 0.0307, 0.3713, 0.8215], ["O", 0.1925, 0.7567, 0.3972], ["Mg", 0.579, 0.734, 0.3244], ["O", 0.4119, 0.0852, 0.1415], ["O", 0.2997, 0.8793, 0.149], ["O", 0.9082, 0.9977, 0.1361], ["Mg", 0.7705, 0.5403, 0.1173], ["Mg", 0.5839, 0.1458, 0.1595], ["O", 0.5823, 0.356, 0.8622], ["O", 0.4225, 0.6949, 0.3483], ["Mg", 0.0877, 0.6354, 0.3364], ["O", 0.7505, 0.8505, 0.0591], ["Al", 0.0929, 0.7195, 0.8886], ["O", 0.5966, 0.0089, 0.0435], ["Mg", 0.5091, 0.385, 0.0252], ["O", 0.6698, 0.2524, 0.5264], ["O", 0.7255, 0.1908, 0.0577], ["O", 0.4173, 0.6894, 0.7836], ["O", 0.4071, 0.2297, 0.4272], ["O", 0.2249, 0.1996, 0.2504], ["O", 0.5923, 0.6622, 0.6232], ["O", 0.3862, 0.528, 0.0458], ["Mg", 0.049, 0.373, 0.5232], ["O", 0.6323, 0.505, 0.0282], ["Mg", 0.2156, 0.0581, 0.8336], ["O", 0.8629, 0.6688, 0.1138], ["Mg", 0.3232, 0.4327, 0.6502], ["Mg", 0.8228, 0.2947, 0.1405], ["Mg", 0.1197, 0.0115, 0.6204], ["O", 0.3958, 0.7962, 0.5712], ["O", 0.7937, 0.0335, 0.6452], ["Al", 0.6865, 0.4965, 0.3369], ["O", 0.0011, 0.4681, 0.3935], ["O", 0.8961, 0.4296, 0.0864], ["O", 0.2559, 0.4738, 0.8004], ["O", 0.9617, 0.2703, 0.6099], ["O", 0.1102, 0.5403, 0.1988], ["Mg", 0.2619, 0.3079, 0.3784], ["Mg", 0.2317, 0.0703, 0.3674], ["Al", 0.6065, 0.8688, 0.0828], ["O", 0.783, 0.2429, 0.7627], ["Mg", 0.9591, 0.0833, 0.2762], ["O", 0.8395, 0.7654, 0.6453], ["Al", 0.921, 0.5515, 0.4882], ["Mg", 0.0896, 0.5229, 0.7655], ["Mg", 0.8028, 0.754, 0.4682], ["O", 0.241, 0.7363, 0.9224], ["O", 0.5158, 0.0184, 0.5769], ["O", 0.628, 0.1044, 0.3224], ["Mg", 0.6871, 0.9476, 0.3384], ["Mg", 0.1063, 0.2103, 0.121], ["Mg", 0.3528, 0.8286, 0.0018], ["O", 0.1643, 0.3542, 0.0534], ["Mg", 0.7695, 0.0227, 0.0329], ["O", 0.3861, 0.2656, 0.9745], ["Mg", 0.7991, 0.8968, 0.7472], ["Mg", 0.7402, 0.2281, 0.3691], ["Mg", 0.2563, 0.4766, 0.1473], ["O", 0.348, 0.9348, 0.3884], ["Al", 0.4424, 0.6663, 0.6359], ["Mg", 0.4659, 0.0748, 0.9601], ["O", 0.097, 0.9851, 0.3169], ["O", 0.5157, 0.7666, 0.0121], ["Mg", 0.7483, 0.6443, 0.7007], ["Mg", 0.5727, 0.7562, 0.8459], ["O", 0.4517, 0.3208, 0.6594], ["O", 0.3369, 0.9769, 0.9297], ["O", 0.1257, 0.0826, 0.008]]}, "run_times": ["r²SCAN and HSE06 on the channel in our DFT code, 2 runs (3 to 12 atoms): 8 to 30 s each on 16 vCPUs (AMD EPYC, Intel Xeon).", "melt, quench and vibrations of the glass with PET-MAD, 6 runs (131 atoms): 1,140 to 2,102 s each on 4 vCPUs (AMD EPYC, Intel Xeon).", "r²SCAN relaxation of the glass in our DFT code, 6 runs (131 atoms): 103 to 447 s each on 16 vCPUs (AMD EPYC, Intel Xeon).", "levels of the glass in our DFT code, once with HSE06 and twice with dielectric-dependent PBE0, 6 runs (131 atoms): 285 to 595 s each on 16 vCPUs (AMD EPYC).", "melt and quench of the film with PET-MAD, 16 runs (166 atoms): 1,147 to 3,192 s each on 4 vCPUs (AMD EPYC, Intel Xeon).", "relaxation of the sheet on the film with PET-MAD and D3, 16 runs (202 atoms): 374 to 704 s each on 4 vCPUs (AMD EPYC, Intel Xeon).", "r²SCAN+rVV10 relaxation of the stack in our DFT code, 16 runs (202 atoms): 73 to 170 s each on 16 vCPUs (AMD EPYC, Intel Xeon)."]}